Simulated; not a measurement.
{"formula": "Sc2Co2Ge", "space_group": "Immm", "property": "magnetocrystalline anisotropy and orbital moments", "method": {"name": "r²SCAN with spin–orbit coupling, in the projected form, by second variation, summed by tetrahedra", "program": "dft", "known_error": "On 20 ferromagnetic metals in our tests, given their measured structures and orders, it had the measured easy direction for 16 and the anisotropy constant within a factor of two for 10, but another order can reverse its sign. r²SCAN has no unique form for spins that can tilt. On 60 random magnets with small cells, in the DFT code but with smearing, older PAW data and coarser k-meshes, the spin–orbit part in its multicollinear form, which we trust less, differed from the projected form's by a median of 21%, and had the other sign for 6. In the projected form, second variation came within 10% of self-consistent runs for 56 of the 58 of those that had both."}, "notes": ["The anisotropy is for 0 K, and includes the dipolar energy. We haven't tested the orbital moments against measurements.", "The remaining notes are on the crystal's structure and ground state.", "r²SCAN puts the magnetic metals Cr, Fe and Co too low in energy beside many of their compounds, so one that has been made can seem unstable, most of all where that element is among its competing phases.", "r²SCAN can give a metal moments that are too large, or that the real one lacks, and can choose the wrong order."], "structure": {"cell": {"a": 3.972, "b": 5.045, "c": 7.857}, "sites": [["Sc", "4i", 0, 0, 0.2961], ["Co", "4g", 0, 0.2799, 0], ["Ge", "2b", 0, 0.5, 0.5]], "relaxed_in": "r²SCAN", "starting_structure": "a calculated one from the Alexandria database"}, "values": {"anisotropy_constant_MJ_per_m3": 0.44, "anisotropy_energy_meV_per_magnetic_atom": 0.11, "easy_axis": "b", "hard_axis": "a", "direction_is_clear_of_the_k_point_error": true, "spin_magnetisation_T": 0.15, "orbital_moments_μB": {"spins along b": {"Sc": -0.011, "Co": 0.056, "Ge": 0.003}, "spins along c": {"Sc": -0.006, "Co": 0.054, "Ge": 0.001}}}, "ground_state": {"method": "r²SCAN", "program": "dft", "energy_above_hull_meV_per_atom": 100, "magnetic_order": "ferromagnetic"}, "notes_on_the_results": {"notes": ["Spin–orbit coupling is added to the collinear state by second variation. In r²SCAN the spin moments within atomic spheres are Sc −0.30, Co 1.15, Ge 0.03 μB. The magnetic atoms are taken to be those of Co.", "The easiest direction is b. Spins along c cost 0.109 meV per magnetic atom more, and along a, the hardest, 0.114. The barrier between the first two is K = 0.44 MJ/m³, to within about 0.01 from the k-points and how they are summed.", "In meV per magnetic atom, the energy along c less that along b is made of +0.090 from spin–orbit coupling in second variation with smearing, +0.002 from removing the smearing and +0.017 from the dipolar fields between the atoms (without a sample's shape). Half the change in each element's spin–orbit energy is Sc +0.006, Co +0.047, Ge +0.037. That splits what two elements cause together equally between them, and would add up to the first part if second order were exact.", "Orbital moments are means over a site's atoms, projected on orthogonalised (Löwdin) atomic orbitals, in second variation, and positive where parallel to the atom's spin.", "The anisotropy field 2|K|/M would be 7.5 T and the hardness 5.02, but no field, magnetic hardness or energy product is given as a value where μ₀M is under 0.2 T.", "The dipolar part is summed over the spin density of the run without spin–orbit coupling. It leaves out each atom's field on itself, taking an atom to be all the points that lie nearest to it. With touching spheres as the atoms, it would be +0.021 meV per magnetic atom, in place of +0.017.", "In its projected form, r²SCAN sees the spin density only along the direction that is being tested, so a tilt of the spins away from that direction has no exchange field.", "The finest k-mesh has 4,800 points. The directions' energies are summed on it by tetrahedra, which have no smearing but converge more slowly with the k-mesh. The density, the spin and orbital moments and the elements' shares have a Gaussian smearing of 0.1 eV. The PAW data and the cutoff, of 561 eV, are the defaults of the DFT code."]}, "run_times": {"this_property": ["r²SCAN single point (5 atoms, 600 k-points, spin-polarised): 18 s on 4 vCPUs (Intel Xeon).", "NumPy and SciPy, dipolar sum over the spin density: 2 s on 4 vCPUs (Intel Xeon).", "r²SCAN single point with force-theorem magnetic anisotropy, continued from the converged state (5 atoms, 600 k-points, 4,800-point k-mesh for the non-self-consistent bands, spin-polarised): 1.9 min on 4 vCPUs (Intel Xeon).", "Together these used 9.0 vCPU-minutes."]}}